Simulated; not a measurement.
{"series": "on α-cristobalite SiO₂(101) with 4.9 single silanols per nm²: first SnCl₄ binds at O–H and loses Cl as HCl; then H₂O replaces the grafted group's Cl with OH, releasing HCl (three times); and in this step HfL₄ binds at the grafted group's O–H and loses L as HL", "what_changes": "the ligand L", "about": "These values are gathered from the members' own records, and the series may have further members that aren't given here. A pair of members is compared in the methods that have both. The methods disagree on it if two put it in opposite orders, each by more than any stated margin, and it's otherwise too close to tell if one is within that margin. Signs are counted likewise. A percentage is null where the mean size is within the margin. Agreement between methods doesn't show that they're right.", "quantities": [{"quantity": "the barrier from the lowest earlier minimum on the surface to the saddle, in eV", "methods_and_checks": ["Plane-wave PAW DFT on slabs in the DFT code, with no zero-point terms. A learned potential proposed the structures, r²SCAN+rVV10 converged them, and any other method is a single point on those. This sort of step missed our check against measurements. Against 4 measured apparent activation energies, of silanes with silica's OH and of water with Al–CH₃, with zero-point terms added, r²SCAN+rVV10 was off by 0.27 eV on average (31% of their mean size), and too low in 2. On the same structures the error was 0.26 eV (30%) in HSE06-D3(BJ), 0.28 eV (33%) in rev-vdW-DF2, 0.48 eV (56%) in RPBE. Of 5 differences over 0.3 eV between those cases, r²SCAN+rVV10 had the right sign in 3, and was off by 0.45 eV (55%) on average. One reference was measured in supercritical CO₂, and one is our slope through two measured rates. No barrier of a metal precursor, or on a nitride, was checked. As a rough test of energies, one molecule's ligand exchanges in r²SCAN+rVV10 released this share of a whole cycle's measured heat, which includes the film's condensation: 72% for Al₂O₃. RPBE has no dispersion term, so can put a state that dispersion binds, as it does a large adsorbed molecule, far too high. The methods' agreement is therefore also counted without it."], "members": [{"member": "Cl", "note": "Its own record lists a doubt. It counts from a metastable form of the surface, which other members may not. A deeper minimum, in which a bond had already parted, isn't counted. Its largest rise ends at a product far above its lowest. In such a lowest product the bridging O usually keeps an H, and the graft can gain a further bond to the surface, which the value includes.", "r²SCAN+rVV10": 1.14, "HSE06-D3(BJ)": 1.01, "rev-vdW-DF2": 1.0, "RPBE": 1.23, "ωB97M-V": 1.06}, {"member": "NMe₂", "note": "Its own record lists a doubt. It counts from a metastable form of the surface, which other members may not. Its largest rise ends at a product far above its lowest. In such a lowest product the bridging O usually keeps an H, and the graft can gain a further bond to the surface, which the value includes.", "r²SCAN+rVV10": 0.31, "HSE06-D3(BJ)": 0.32, "rev-vdW-DF2": 0.28, "RPBE": 0.2, "ωB97M-V": 0.42}], "agreement": {"margin": 0.03, "all methods but RPBE": {"on_each_member's_sign": {"agree": 2, "disagree": 0}, "on_each_pair's_order": {"agree": 1, "disagree": 0}}, "all methods": {"on_each_member's_sign": {"agree": 2, "disagree": 0}, "on_each_pair's_order": {"agree": 1, "disagree": 0}}, "HSE06-D3(BJ) against r²SCAN+rVV10": {"on_each_member's_sign": {"agree": 2, "disagree": 0}, "on_each_pair's_order": {"agree": 1, "disagree": 0}, "mean_difference": -0.06, "mean_absolute_difference_as_percent_of_the_mean_size": 9.7, "mean_absolute_difference_in_changes_between_members_as_percent_of_their_mean_size": 16.9}, "rev-vdW-DF2 against r²SCAN+rVV10": {"on_each_member's_sign": {"agree": 2, "disagree": 0}, "on_each_pair's_order": {"agree": 1, "disagree": 0}, "mean_difference": -0.085, "mean_absolute_difference_as_percent_of_the_mean_size": 11.7, "mean_absolute_difference_in_changes_between_members_as_percent_of_their_mean_size": 13.3}, "ωB97M-V against r²SCAN+rVV10": {"on_each_member's_sign": {"agree": 2, "disagree": 0}, "on_each_pair's_order": {"agree": 1, "disagree": 0}, "mean_difference": 0.015, "mean_absolute_difference_as_percent_of_the_mean_size": 13.1, "mean_absolute_difference_in_changes_between_members_as_percent_of_their_mean_size": 22.9}, "RPBE against r²SCAN+rVV10": {"on_each_member's_sign": {"agree": 2, "disagree": 0}, "on_each_pair's_order": {"agree": 1, "disagree": 0}, "mean_difference": -0.01, "mean_absolute_difference_as_percent_of_the_mean_size": 13.8, "mean_absolute_difference_in_changes_between_members_as_percent_of_their_mean_size": 24.1}}}, {"quantity": "the largest rise on the whole way from the reactants to the products, any desorption included, in eV", "methods_and_checks": ["Plane-wave PAW DFT on slabs in the DFT code, with no zero-point terms. A learned potential proposed the structures, r²SCAN+rVV10 converged them, and any other method is a single point on those. This sort of step missed our check against measurements. Against 4 measured apparent activation energies, of silanes with silica's OH and of water with Al–CH₃, with zero-point terms added, r²SCAN+rVV10 was off by 0.27 eV on average (31% of their mean size), and too low in 2. On the same structures the error was 0.26 eV (30%) in HSE06-D3(BJ), 0.28 eV (33%) in rev-vdW-DF2, 0.48 eV (56%) in RPBE. Of 5 differences over 0.3 eV between those cases, r²SCAN+rVV10 had the right sign in 3, and was off by 0.45 eV (55%) on average. One reference was measured in supercritical CO₂, and one is our slope through two measured rates. No barrier of a metal precursor, or on a nitride, was checked. As a rough test of energies, one molecule's ligand exchanges in r²SCAN+rVV10 released this share of a whole cycle's measured heat, which includes the film's condensation: 72% for Al₂O₃. RPBE has no dispersion term, so can put a state that dispersion binds, as it does a large adsorbed molecule, far too high. The methods' agreement is therefore also counted without it."], "members": [{"member": "Cl", "note": "Its own record lists a doubt. It counts from a metastable form of the surface, which other members may not. A deeper minimum, in which a bond had already parted, isn't counted. Its largest rise ends at a product far above its lowest. In such a lowest product the bridging O usually keeps an H, and the graft can gain a further bond to the surface, which the value includes.", "r²SCAN+rVV10": 1.56, "HSE06-D3(BJ)": 1.4, "rev-vdW-DF2": 1.35, "RPBE": 1.23, "ωB97M-V": 1.47}, {"member": "NMe₂", "note": "Its own record lists a doubt. It counts from a metastable form of the surface, which other members may not. Its largest rise ends at a product far above its lowest. In such a lowest product the bridging O usually keeps an H, and the graft can gain a further bond to the surface, which the value includes.", "r²SCAN+rVV10": 1.62, "HSE06-D3(BJ)": 1.51, "rev-vdW-DF2": 1.48, "RPBE": 0.48, "ωB97M-V": 1.66}], "agreement": {"margin": 0.03, "all methods but RPBE": {"on_each_member's_sign": {"agree": 2, "disagree": 0}, "on_each_pair's_order": {"agree": 1, "disagree": 0}}, "all methods": {"on_each_member's_sign": {"agree": 2, "disagree": 0}, "on_each_pair's_order": {"agree": 0, "disagree": 1}}, "HSE06-D3(BJ) against r²SCAN+rVV10": {"on_each_member's_sign": {"agree": 2, "disagree": 0}, "on_each_pair's_order": {"agree": 1, "disagree": 0}, "mean_difference": -0.135, "mean_absolute_difference_as_percent_of_the_mean_size": 8.5, "mean_absolute_difference_in_changes_between_members_as_percent_of_their_mean_size": 83.3}, "rev-vdW-DF2 against r²SCAN+rVV10": {"on_each_member's_sign": {"agree": 2, "disagree": 0}, "on_each_pair's_order": {"agree": 1, "disagree": 0}, "mean_difference": -0.175, "mean_absolute_difference_as_percent_of_the_mean_size": 11.0, "mean_absolute_difference_in_changes_between_members_as_percent_of_their_mean_size": 116.7}, "ωB97M-V against r²SCAN+rVV10": {"on_each_member's_sign": {"agree": 2, "disagree": 0}, "on_each_pair's_order": {"agree": 1, "disagree": 0}, "mean_difference": -0.025, "mean_absolute_difference_as_percent_of_the_mean_size": 4.1, "mean_absolute_difference_in_changes_between_members_as_percent_of_their_mean_size": 216.7}, "RPBE against r²SCAN+rVV10": {"on_each_member's_sign": {"agree": 2, "disagree": 0}, "on_each_pair's_order": {"agree": 0, "disagree": 1}, "mean_difference": -0.735, "mean_absolute_difference_as_percent_of_the_mean_size": 46.2, "mean_absolute_difference_in_changes_between_members_as_percent_of_their_mean_size": 1350.0}}}, {"quantity": "the saddle's energy from the gas, in eV", "methods_and_checks": ["Plane-wave PAW DFT on slabs in the DFT code, with no zero-point terms. A learned potential proposed the structures, r²SCAN+rVV10 converged them, and any other method is a single point on those. This sort of step missed our check against measurements. Against 4 measured apparent activation energies, of silanes with silica's OH and of water with Al–CH₃, with zero-point terms added, r²SCAN+rVV10 was off by 0.27 eV on average (31% of their mean size), and too low in 2. On the same structures the error was 0.26 eV (30%) in HSE06-D3(BJ), 0.28 eV (33%) in rev-vdW-DF2, 0.48 eV (56%) in RPBE. Of 5 differences over 0.3 eV between those cases, r²SCAN+rVV10 had the right sign in 3, and was off by 0.45 eV (55%) on average. One reference was measured in supercritical CO₂, and one is our slope through two measured rates. No barrier of a metal precursor, or on a nitride, was checked. As a rough test of energies, one molecule's ligand exchanges in r²SCAN+rVV10 released this share of a whole cycle's measured heat, which includes the film's condensation: 72% for Al₂O₃. RPBE has no dispersion term, so can put a state that dispersion binds, as it does a large adsorbed molecule, far too high. The methods' agreement is therefore also counted without it."], "members": [{"member": "Cl", "note": "Its own record lists a doubt. It counts from a metastable form of the surface, which other members may not. A deeper minimum, in which a bond had already parted, isn't counted. Its largest rise ends at a product far above its lowest. In such a lowest product the bridging O usually keeps an H, and the graft can gain a further bond to the surface, which the value includes.", "r²SCAN+rVV10": -0.75, "HSE06-D3(BJ)": -0.77, "rev-vdW-DF2": -0.55, "RPBE": 0.57, "ωB97M-V": -0.84}, {"member": "NMe₂", "note": "Its own record lists a doubt. It counts from a metastable form of the surface, which other members may not. Its largest rise ends at a product far above its lowest. In such a lowest product the bridging O usually keeps an H, and the graft can gain a further bond to the surface, which the value includes.", "r²SCAN+rVV10": -2.31, "HSE06-D3(BJ)": -2.08, "rev-vdW-DF2": -1.95, "RPBE": -0.11, "ωB97M-V": -2.25}], "agreement": {"margin": 0.03, "all methods but RPBE": {"on_each_member's_sign": {"agree": 2, "disagree": 0}, "on_each_pair's_order": {"agree": 1, "disagree": 0}}, "all methods": {"on_each_member's_sign": {"agree": 1, "disagree": 1}, "on_each_pair's_order": {"agree": 1, "disagree": 0}}, "HSE06-D3(BJ) against r²SCAN+rVV10": {"on_each_member's_sign": {"agree": 2, "disagree": 0}, "on_each_pair's_order": {"agree": 1, "disagree": 0}, "mean_difference": 0.105, "mean_absolute_difference_as_percent_of_the_mean_size": 8.2, "mean_absolute_difference_in_changes_between_members_as_percent_of_their_mean_size": 16.0}, "rev-vdW-DF2 against r²SCAN+rVV10": {"on_each_member's_sign": {"agree": 2, "disagree": 0}, "on_each_pair's_order": {"agree": 1, "disagree": 0}, "mean_difference": 0.28, "mean_absolute_difference_as_percent_of_the_mean_size": 18.3, "mean_absolute_difference_in_changes_between_members_as_percent_of_their_mean_size": 10.3}, "ωB97M-V against r²SCAN+rVV10": {"on_each_member's_sign": {"agree": 2, "disagree": 0}, "on_each_pair's_order": {"agree": 1, "disagree": 0}, "mean_difference": -0.015, "mean_absolute_difference_as_percent_of_the_mean_size": 4.9, "mean_absolute_difference_in_changes_between_members_as_percent_of_their_mean_size": 9.6}, "RPBE against r²SCAN+rVV10": {"on_each_member's_sign": {"agree": 1, "disagree": 1}, "on_each_pair's_order": {"agree": 1, "disagree": 0}, "mean_difference": 1.76, "mean_absolute_difference_as_percent_of_the_mean_size": 115.0, "mean_absolute_difference_in_changes_between_members_as_percent_of_their_mean_size": 56.4}}}, {"quantity": "the adsorption energy, in eV", "methods_and_checks": ["Plane-wave PAW DFT on slabs in the DFT code, with no zero-point terms. A learned potential proposed the structures, r²SCAN+rVV10 converged them, and any other method is a single point on those. This sort of step missed our check against measurements. Against 4 measured apparent activation energies, of silanes with silica's OH and of water with Al–CH₃, with zero-point terms added, r²SCAN+rVV10 was off by 0.27 eV on average (31% of their mean size), and too low in 2. On the same structures the error was 0.26 eV (30%) in HSE06-D3(BJ), 0.28 eV (33%) in rev-vdW-DF2, 0.48 eV (56%) in RPBE. Of 5 differences over 0.3 eV between those cases, r²SCAN+rVV10 had the right sign in 3, and was off by 0.45 eV (55%) on average. One reference was measured in supercritical CO₂, and one is our slope through two measured rates. No barrier of a metal precursor, or on a nitride, was checked. As a rough test of energies, one molecule's ligand exchanges in r²SCAN+rVV10 released this share of a whole cycle's measured heat, which includes the film's condensation: 72% for Al₂O₃. RPBE has no dispersion term, so can put a state that dispersion binds, as it does a large adsorbed molecule, far too high. The methods' agreement is therefore also counted without it."], "members": [{"member": "Cl", "note": "Its own record lists a doubt. It counts from a metastable form of the surface, which other members may not. A deeper minimum, in which a bond had already parted, isn't counted. Its largest rise ends at a product far above its lowest. In such a lowest product the bridging O usually keeps an H, and the graft can gain a further bond to the surface, which the value includes.", "r²SCAN+rVV10": -1.89, "HSE06-D3(BJ)": -1.78, "rev-vdW-DF2": -1.55, "RPBE": -0.66, "ωB97M-V": -1.9}, {"member": "NMe₂", "note": "Its own record lists a doubt. It counts from a metastable form of the surface, which other members may not. Its largest rise ends at a product far above its lowest. In such a lowest product the bridging O usually keeps an H, and the graft can gain a further bond to the surface, which the value includes.", "r²SCAN+rVV10": -2.62, "HSE06-D3(BJ)": -2.4, "rev-vdW-DF2": -2.23, "RPBE": -0.31, "ωB97M-V": -2.67}], "agreement": {"margin": 0.03, "all methods but RPBE": {"on_each_member's_sign": {"agree": 2, "disagree": 0}, "on_each_pair's_order": {"agree": 1, "disagree": 0}}, "all methods": {"on_each_member's_sign": {"agree": 2, "disagree": 0}, "on_each_pair's_order": {"agree": 0, "disagree": 1}}, "HSE06-D3(BJ) against r²SCAN+rVV10": {"on_each_member's_sign": {"agree": 2, "disagree": 0}, "on_each_pair's_order": {"agree": 1, "disagree": 0}, "mean_difference": 0.165, "mean_absolute_difference_as_percent_of_the_mean_size": 7.3, "mean_absolute_difference_in_changes_between_members_as_percent_of_their_mean_size": 15.1}, "rev-vdW-DF2 against r²SCAN+rVV10": {"on_each_member's_sign": {"agree": 2, "disagree": 0}, "on_each_pair's_order": {"agree": 1, "disagree": 0}, "mean_difference": 0.365, "mean_absolute_difference_as_percent_of_the_mean_size": 16.2, "mean_absolute_difference_in_changes_between_members_as_percent_of_their_mean_size": 6.8}, "ωB97M-V against r²SCAN+rVV10": {"on_each_member's_sign": {"agree": 2, "disagree": 0}, "on_each_pair's_order": {"agree": 1, "disagree": 0}, "mean_difference": -0.03, "mean_absolute_difference_as_percent_of_the_mean_size": 1.3, "mean_absolute_difference_in_changes_between_members_as_percent_of_their_mean_size": 5.5}, "RPBE against r²SCAN+rVV10": {"on_each_member's_sign": {"agree": 2, "disagree": 0}, "on_each_pair's_order": {"agree": 0, "disagree": 1}, "mean_difference": 1.77, "mean_absolute_difference_as_percent_of_the_mean_size": 78.5, "mean_absolute_difference_in_changes_between_members_as_percent_of_their_mean_size": 147.9}}}, {"quantity": "the reaction energy, in eV", "methods_and_checks": ["Plane-wave PAW DFT on slabs in the DFT code, with no zero-point terms. A learned potential proposed the structures, r²SCAN+rVV10 converged them, and any other method is a single point on those. This sort of step missed our check against measurements. Against 4 measured apparent activation energies, of silanes with silica's OH and of water with Al–CH₃, with zero-point terms added, r²SCAN+rVV10 was off by 0.27 eV on average (31% of their mean size), and too low in 2. On the same structures the error was 0.26 eV (30%) in HSE06-D3(BJ), 0.28 eV (33%) in rev-vdW-DF2, 0.48 eV (56%) in RPBE. Of 5 differences over 0.3 eV between those cases, r²SCAN+rVV10 had the right sign in 3, and was off by 0.45 eV (55%) on average. One reference was measured in supercritical CO₂, and one is our slope through two measured rates. No barrier of a metal precursor, or on a nitride, was checked. As a rough test of energies, one molecule's ligand exchanges in r²SCAN+rVV10 released this share of a whole cycle's measured heat, which includes the film's condensation: 72% for Al₂O₃. RPBE has no dispersion term, so can put a state that dispersion binds, as it does a large adsorbed molecule, far too high. The methods' agreement is therefore also counted without it."], "members": [{"member": "Cl", "note": "Its own record lists a doubt. It counts from a metastable form of the surface, which other members may not. A deeper minimum, in which a bond had already parted, isn't counted. Its largest rise ends at a product far above its lowest. In such a lowest product the bridging O usually keeps an H, and the graft can gain a further bond to the surface, which the value includes.", "r²SCAN+rVV10": -1.29, "HSE06-D3(BJ)": -1.34, "rev-vdW-DF2": -1.09, "RPBE": -0.31, "ωB97M-V": -1.38}, {"member": "NMe₂", "note": "Its own record lists a doubt. It counts from a metastable form of the surface, which other members may not. Its largest rise ends at a product far above its lowest. In such a lowest product the bridging O usually keeps an H, and the graft can gain a further bond to the surface, which the value includes.", "r²SCAN+rVV10": -2.39, "HSE06-D3(BJ)": -2.29, "rev-vdW-DF2": -2.06, "RPBE": -0.49, "ωB97M-V": -2.47}], "agreement": {"margin": 0.03, "all methods but RPBE": {"on_each_member's_sign": {"agree": 2, "disagree": 0}, "on_each_pair's_order": {"agree": 1, "disagree": 0}}, "all methods": {"on_each_member's_sign": {"agree": 2, "disagree": 0}, "on_each_pair's_order": {"agree": 1, "disagree": 0}}, "HSE06-D3(BJ) against r²SCAN+rVV10": {"on_each_member's_sign": {"agree": 2, "disagree": 0}, "on_each_pair's_order": {"agree": 1, "disagree": 0}, "mean_difference": 0.025, "mean_absolute_difference_as_percent_of_the_mean_size": 4.1, "mean_absolute_difference_in_changes_between_members_as_percent_of_their_mean_size": 13.6}, "rev-vdW-DF2 against r²SCAN+rVV10": {"on_each_member's_sign": {"agree": 2, "disagree": 0}, "on_each_pair's_order": {"agree": 1, "disagree": 0}, "mean_difference": 0.265, "mean_absolute_difference_as_percent_of_the_mean_size": 14.4, "mean_absolute_difference_in_changes_between_members_as_percent_of_their_mean_size": 11.8}, "ωB97M-V against r²SCAN+rVV10": {"on_each_member's_sign": {"agree": 2, "disagree": 0}, "on_each_pair's_order": {"agree": 1, "disagree": 0}, "mean_difference": -0.085, "mean_absolute_difference_as_percent_of_the_mean_size": 4.6, "mean_absolute_difference_in_changes_between_members_as_percent_of_their_mean_size": 0.9}, "RPBE against r²SCAN+rVV10": {"on_each_member's_sign": {"agree": 2, "disagree": 0}, "on_each_pair's_order": {"agree": 1, "disagree": 0}, "mean_difference": 1.44, "mean_absolute_difference_as_percent_of_the_mean_size": 78.3, "mean_absolute_difference_in_changes_between_members_as_percent_of_their_mean_size": 83.6}}}]}